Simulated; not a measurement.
{"formula": "Sr2YCu2MnO7", "space_group": "Ima2", "property": "magnetic ground state among collinear orders", "method": {"name": "r²SCAN+U (U = 3 eV on Cu and 1.7 eV on Mn)", "program": "dft", "known_error": "On oxides and halides with a U in our tests, it told rightly whether a magnet has a net moment or is an antiferromagnet in 158 of 184, missed measured ordered moments by 0.3 μB on average, and gave an order to 10 of 11 that really have none. Its competing phases and elements may have used any of our builds. Put on one zero, their energies agreed within 0.13 meV per atom in nine of ten, but about one magnetic run in fifty ended in another state."}, "notes": ["The moments are spins alone, and a site's is that within a sphere whose radius is about 0.4 of its atom's shortest bond.", "In our tests on ten oxides and oxychlorides of divalent Cu, the gap in r²SCAN with a U missed measured ones by 0.4 eV on average, and was from 1.0 too narrow to 0.4 too wide.", "Where Cu is beyond divalent, the gap and the moments can be false: r²SCAN with a U gave both to LaCuO₃, whose films are paramagnetic metals (Wang et al., arXiv:2504.07369, 2025)."], "caution": "Some of these results are doubtful; see the notes after them.", "structure": {"cell": {"a": 23.177, "b": 5.398, "c": 5.399}, "sites": [["Sr", "8c", 0.1489, 0.0068, 0], ["Y", "4a", 0, 0, 0.0026], ["Cu", "8c", 0.0719, 0.5007, 0.0023], ["Mn", "4b", 0.25, 0.5668, 0.0448], ["O", "4b", 0.25, 0.5936, 0.3975], ["O", "8c", 0.0624, 0.2469, 0.7556], ["O", "8c", 0.0623, 0.7474, 0.7497], ["O", "8c", 0.1723, 0.007, 0.4962]], "relaxed_in": "r²SCAN+U (U = 3 eV on Cu and 1.7 eV on Mn)", "starting_structure": "a calculated one from the Materials Project"}, "values": {"magnetic_order": "ferrimagnetic", "kind_of_order_is_decided_in_this_method": true, "net_moment_μB_per_formula_unit": 4.0, "magnetisation_T": 0.28, "site_moments_μB": {"Cu": [0.59, -0.59], "Mn": 3.22}, "list_of_orders": [{"order": "the ground state's order (spins opposed in none of the Mn–Mn pairs at 3.35 Å, all of the Cu–Cu pairs at 3.39 Å, all at 3.82 Å and half of the Cu–Mn pairs at 4.12 Å)", "energy_meV_per_magnetic_atom": -114}, {"order": "spins opposed in none of the Mn–Mn pairs at 3.35 Å, none of the Cu–Cu pairs at 3.39 Å, all at 3.82 Å and half of the Cu–Mn pairs at 4.12 Å", "energy_meV_per_magnetic_atom": -111}, {"order": "spins opposed in all of the Mn–Mn pairs at 3.35 Å, all of the Cu–Cu pairs at 3.39 Å, all at 3.82 Å and all of the Cu–Mn pairs at 4.12 Å", "energy_meV_per_magnetic_atom": -109}, {"order": "Cu opposed to Mn (spins opposed in none of the Mn–Mn pairs at 3.35 Å, none of the Cu–Cu pairs at 3.39 Å, none at 3.82 Å and all of the Cu–Mn pairs at 4.12 Å)", "energy_meV_per_magnetic_atom": -1.7}, {"order": "parallel spins", "energy_meV_per_magnetic_atom": 0}]}, "ground_state": {"method": "r²SCAN+U", "program": "dft", "energy_above_hull_meV_per_atom": 74}, "notes_on_the_results": {"notes": ["By their coarse meshes of k-points, the list's energies can be several meV off.", "Spins are opposed in all of the Cu–Cu pairs at 3.33 Å and in none of the Mn–Mn pairs at 3.35 Å. The pairs that O bridges at over 140° are Cu–O–Cu at 3.82 Å (167°), all opposed; and Cu–O–Mn at 4.15 Å (164°), half opposed.", "This is the lowest state found from 22 collinear starts. The list's distances and energies, per Cu or Mn atom, are from rougher runs with fewer k-points, on the structure relaxed from parallel spins. With the two compared states relaxed and with the full k-points, this state lies 118 meV per Cu or Mn atom below parallel spins. The list leaves out further states, from −109 up. In the list, the states at −1.7 and 0 are metals.", "The electrons with a U may settle in several states, and this is the lowest that a search found in this cell."]}}